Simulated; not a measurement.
{"formula": "NaTlO2", "space_group": "R-3m", "property": "electronic permittivity and Born charges", "method": {"name": "HSE06 perturbation theory, with the ions held, on the structure from r²SCAN", "program": "dft", "known_error": "In our tests of HSE06 on 19 crystals without moments, the electronic permittivity was typically 2% from the measured one, and at worst 35% too low."}, "notes": ["The indices and the reflectance, at normal incidence, hold well below the gap and above the vibrations, and the polarisability is by Clausius and Mossotti's relation. A single permittivity is a mean over directions, and the single index and the reflectance follow from the mean electronic permittivity. The principal indices are listed lowest first, and the birefringence is their spread.", "Tensors have x along a and y in the plane of a and b, and a Born tensor is that of the atom at its site's listed position, with a row for each direction of the field.", "The structure's stability wasn't tested in HSE06.", "The values leave out spin–orbit coupling."], "caution": "Some of these results are doubtful; see the notes after them.", "structure": {"cell": {"a": 3.366, "c": 16.42}, "sites": [["Na", "3a", 0, 0, 0], ["Tl", "3b", 0, 0, 0.5], ["O", "6c", 0, 0, 0.242]], "relaxed_in": "r²SCAN", "starting_structure": "a calculated one from the Materials Project"}, "values": {"electronic_permittivity": 4.33, "refractive_index": 2.08, "principal_refractive_indices": [1.824, 2.198, 2.198], "birefringence": 0.374, "reflectance_below_the_gap": 0.123, "electronic_polarisability_Å3_per_formula_unit": 6.75, "electronic_permittivity_tensor": [[4.83, 0, 0], [0, 4.83, 0], [0, 0, 3.33]], "born_charges_e": [{"site": "Na", "mean": 1.19, "tensor": [[1.03, 0, 0], [0, 1.03, 0], [0, 0, 1.49]]}, {"site": "Tl", "mean": 3.18, "tensor": [[3.88, 0, 0], [0, 3.88, 0], [0, 0, 1.76]]}, {"site": "O", "mean": -2.18, "tensor": [[-2.46, 0, 0], [0, -2.46, 0], [0, 0, -1.63]]}]}, "ground_state": {"method": "r²SCAN", "program": "dft", "energy_above_hull_meV_per_atom": 0, "magnetic_order": "none"}, "notes_on_the_results": {"notes": ["Where the gap without exact exchange is narrow or closed, as it is here, HSE06's electronic permittivity can be far off.", "The remaining notes are on the crystal's structure and ground state.", "At its size, the gap in r²SCAN is typically 20 to 40% too narrow, by our tests, and can be under half the real one."]}, "run_times": {"this_property": ["HSE06 single point (4 atoms, 196 k-points): 5 s on 16 vCPUs (AMD EPYC).", "HSE06 DFPT permittivity and Born charges with their ground state (4 atoms, 196 k-points, further k-points of its own for the field's response): 28 s on 16 vCPUs (Intel Xeon).", "Together these used 8.8 vCPU-minutes."]}}